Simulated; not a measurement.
{"material": "amorphous SiO₂/largely crystalline HfO₂ with an oxide layer of 75% Ge and 25% Sc", "family": "dipole layers between amorphous silica and largely crystalline hafnia", "design": {"dopant": "Ge", "codopant": "Sc", "share": 25}, "added_cations_1e14_per_cm2": {"Ge": 5.44, "Sc": 1.81}, "method": "Learned potentials made this structure. NEP89 quenched the two films, and PET-MAD relaxed them, and then, with every mass set to 25 u, melted the middle of the stack at 5000 K, held it at 3200 K for 4.5 ps, cooled it to 1400 K in 9 ps and then to 100 K, and relaxed it. r²SCAN at 500 eV (PAW, Γ point, dipole correction) then relaxed it for up to 12 steps, towards 0.12 eV/Å. Atoms tagged 0 stayed where the potentials put them, and those tagged 2 moved as one body. The undoped stacks' and crystalline oxides' values were calculated beforehand in the DFT code, with the same PAW files. A threshold shift is the vacuum step of a blank, which is the same stack with a layer of HfO₂, less this stack's.", "check_against_measurements": "This method missed its check: for six elements, differences between mean shifts were 0.32 V off, where 0.25 was allowed and predicting no change gives 0.44. That supports a large change's direction, and not its size. The other quantities are unchecked. No measured shift was compared for Ge. Measured with Sc alone, in other stacks: −0.05 V for a whole film of its oxide, with fixed charge taken out (Adachi et al., ECS Transactions 11(4), 157, 2007).", "limits": "There is no silicon channel, gate metal or fixed charge, and the layer was put at the interface by hand. The potentials have no explicit long-range electrostatics. PET-MAD's energies favour large dipoles more than r²SCAN's do, so it probably exaggerates differences between layers. The slab's free faces can set its gap. The melt's height is fixed by an assumed volume for each oxide, which the added thickness mostly repeats.", "note": "This is one small glass. Its step scatters from glass to glass by 0.6 to 1.2 V, depending on the layer, so only the mean of many is a prediction. A state's shares are as the DFT code divides it among the atoms, and another division would give other shares.", "zero_of_the_shifts": "The blank only adds HfO₂ to HfO₂, which should shift nothing, yet its vacuum step lies 0.26 ± 0.05 V from that of the stack with no layer, for an unknown cause. So the zero of these shifts is unsure by about that much, and those from the blank were mostly more negative than the measured ones. This layer's mean shift is negative from the blank and positive from the stack with no layer, so the calculation doesn't show which way it moves a threshold.", "threshold_shift_of_all_cells_V": {"mean": -0.176, "standard_error": 0.079, "cells": 125, "mean_from_the_stack_with_no_layer": 0.093}, "r2SCAN": {"vacuum_step_hafnia_less_silica_eV": -0.918, "slab_gap_eV": 4.13, "highest_filled_state_shares": {"O": 0.95, "Si": 0.0, "Hf": 0.04, "Sc": 0.0, "Ge": 0.0}, "lowest_empty_state_shares": {"O": 0.28, "Si": 0.01, "Hf": 0.08, "Sc": 0.57, "Ge": 0.06}, "threshold_shift_V": -0.42, "largest_force_left_eV_per_angstrom": 0.13, "dopants": {"Ge": {"effective_coordination_number": 4.6, "oxygen_bond_angstrom": 1.794, "share_of_its_oxygens_on_Si": 0.41, "share_of_its_oxygens_on_Hf": 0.59}, "Sc": {"effective_coordination_number": 4.94, "oxygen_bond_angstrom": 2.103, "share_of_its_oxygens_on_Si": 0.3, "share_of_its_oxygens_on_Hf": 0.8}}, "Si_O_Si_bridges": 41, "oxygens_on_one_Si": 14, "O_O_bonds": 0}, "structure_from_the_learned_potentials": {"cell_angstrom": [10.5, 10.5, 29.0], "elements": "O Si O O O O Si O O O Si O O O Si O O Si O Si O Si O O O Si O Si Si O Si Si O O O O Si O O O O O Si O O O O O Si Si Si Si O O O O O O O O Si O O Si Si Si O O Si O Si O Hf O O O Hf Hf Hf O O O Hf Hf O O O Hf Hf O O Hf O O O O Hf O O Hf Hf Hf O O O O O O Hf O Hf O O O O O Hf O Hf Hf O Hf O Hf O O O O O O Hf O Hf O O O O O Hf Hf O O O O O O O O O Sc Ge O O Ge O O O O Sc Ge O O O Ge O Ge Ge", "tags": "10101111011001011011101010001011110111000010000100101010010000010110110022222221112212211212111112211222112221112121212121212121221122121211121111111111111111111111111", "positions_angstrom": [[7.289, 4.924, 11.9], [9.276, 6.598, 8.856], [1.455, 10.29, 10.46], [2.996, 5.014, 5.139], [5.55, 3.058, 11.287], [4.82, 5.877, 16.978], [0.515, 5.185, 12.676], [10.332, 0.182, 12.522], [1.563, 6.036, 6.87], [8.733, 6.424, 10.371], [0.194, 0.641, 11.029], [9.256, 2.443, 7.424], [2.486, 1.594, 8.864], [8.752, 8.284, 15.662], [8.118, 1.306, 7.313], [9.293, 0.423, 10.222], [6.061, 7.621, 14.842], [5.619, 5.34, 8.41], [2.84, 3.743, 10.19], [2.886, 0.349, 9.913], [7.234, 7.356, 12.484], [3.418, 9.474, 7.393], [6.669, 0.511, 11.176], [8.483, 7.932, 8.338], [0.634, 9.308, 16.776], [4.455, 5.193, 5.842], [5.246, 6.572, 5.48], [1.819, 4.564, 6.207], [10.38, 8.154, 15.806], [4.248, 5.209, 7.5], [5.293, 0.302, 12.047], [1.218, 3.515, 10.222], [3.956, 3.665, 18.001], [1.727, 6.267, 12.894], [0.328, 7.123, 8.803], [3.948, 0.554, 11.138], [10.43, 10.417, 14.094], [0.58, 4.696, 11.133], [0.644, 3.569, 8.711], [4.739, 2.2, 7.556], [10.146, 8.079, 6.429], [4.772, 8.794, 6.818], [8.246, 6.209, 11.897], [6.522, 4.073, 7.891], [7.016, 1.912, 6.279], [3.622, 9.763, 8.996], [6.17, 6.789, 7.938], [5.505, 9.321, 12.677], [5.922, 2.996, 6.8], [5.887, 7.631, 6.565], [7.836, 1.158, 10.248], [8.675, 8.676, 6.912], [7.327, 2.745, 13.303], [8.685, 10.321, 6.961], [0.732, 2.167, 10.984], [0.257, 4.085, 6.104], [2.465, 3.141, 6.728], [9.567, 5.936, 12.833], [2.119, 8.528, 7.246], [7.323, 1.287, 8.727], [10.026, 3.853, 7.557], [3.101, 0.407, 6.66], [5.366, 3.873, 5.54], [5.851, 7.846, 13.216], [0.922, 7.451, 7.309], [7.076, 3.353, 11.827], [4.422, 7.093, 12.94], [9.201, 5.213, 7.957], [3.275, 6.019, 13.332], [5.165, 5.374, 9.964], [3.167, 1.871, 7.408], [7.318, 8.254, 6.075], [9.753, 2.556, 22.331], [8.398, 9.559, 23.792], [3.148, 6.055, 23.801], [8.398, 6.055, 23.793], [9.766, 6.054, 22.324], [7.097, 4.303, 23.43], [9.766, 9.556, 22.323], [9.42, 6.051, 20.231], [4.102, 9.625, 20.18], [6.874, 9.402, 19.758], [1.851, 7.805, 23.431], [7.103, 7.806, 23.423], [2.24, 7.161, 17.853], [8.34, 0.819, 21.841], [5.948, 2.557, 23.859], [3.818, 4.281, 16.098], [8.237, 7.858, 19.719], [3.09, 4.298, 21.85], [3.764, 4.666, 12.582], [1.844, 0.807, 23.438], [2.626, 2.661, 15.672], [9.984, 7.858, 18.621], [9.463, 4.539, 18.264], [10.401, 2.771, 16.232], [5.31, 9.777, 18.467], [0.696, 2.556, 23.861], [5.619, 4.303, 22.046], [5.528, 2.626, 18.768], [2.786, 4.255, 19.658], [4.514, 6.056, 22.329], [0.37, 4.303, 22.048], [5.958, 6.061, 23.851], [0.974, 0.784, 18.243], [9.527, 2.546, 20.17], [3.102, 7.808, 21.847], [5.618, 0.81, 22.047], [4.502, 2.557, 22.338], [1.655, 2.581, 19.844], [2.588, 0.755, 19.787], [4.298, 5.865, 19.911], [5.959, 9.554, 23.853], [3.535, 9.402, 16.252], [5.629, 7.807, 22.035], [1.699, 6.024, 19.988], [7.097, 0.808, 23.43], [6.536, 9.559, 16.689], [4.513, 9.557, 22.331], [0.093, 2.792, 18.3], [3.14, 2.558, 23.819], [2.96, 7.662, 19.678], [8.341, 4.296, 21.842], [8.107, 4.404, 19.764], [0.707, 6.059, 23.855], [8.725, 1.933, 17.926], [3.147, 9.558, 23.803], [4.196, 2.521, 20.246], [0.37, 0.81, 22.048], [3.089, 0.819, 21.852], [8.03, 0.646, 16.528], [1.661, 9.334, 19.541], [1.845, 4.303, 23.437], [8.39, 2.557, 23.81], [3.187, 5.908, 14.971], [0.38, 7.806, 22.038], [6.462, 4.406, 18.431], [8.353, 7.808, 21.837], [8.151, 0.873, 19.689], [0.386, 6.056, 18.283], [9.574, 9.754, 20.241], [0.706, 9.553, 23.854], [5.184, 3.767, 14.865], [6.491, 0.931, 18.342], [7.193, 7.065, 17.687], [0.337, 8.856, 14.372], [4.706, 7.836, 18.394], [9.112, 0.394, 14.889], [5.054, 1.225, 13.368], [2.302, 0.304, 16.499], [0.077, 9.582, 18.557], [3.794, 0.786, 18.157], [6.488, 1.709, 15.862], [5.992, 2.324, 14.348], [6.994, 2.612, 20.148], [1.17, 0.901, 14.63], [6.909, 6.275, 19.948], [1.519, 4.347, 17.98], [3.583, 7.46, 16.481], [5.699, 6.112, 18.566], [0.746, 3.886, 13.672], [8.121, 2.662, 10.813], [0.239, 6.669, 16.259], [1.015, 2.718, 14.96], [8.853, 10.006, 18.025], [7.145, 7.993, 16.195], [4.294, 4.231, 10.982]]}, "structure_after_r2SCAN": {"cell_angstrom": [10.5, 10.5, 29.0], "elements": "O Si O O O O Si O O O Si O O O Si O O Si O Si O Si O O O Si O Si Si O Si Si O O O O Si O O O O O Si O O O O O Si Si Si Si O O O O O O O O Si O O Si Si Si O O Si O Si O Hf O O O Hf Hf Hf O O O Hf Hf O O O Hf Hf O O Hf O O O O Hf O O Hf Hf Hf O O O O O O Hf O Hf O O O O O Hf O Hf Hf O Hf O Hf O O O O O O Hf O Hf O O O O O Hf Hf O O O O O O O O O Sc Ge O O Ge O O O O Sc Ge O O O Ge O Ge Ge", "tags": "10101111011001011011101010001011110111000010000100101010010000010110110022222221112212211212111112211222112221112121212121212121221122121211121111111111111111111111111", "positions_angstrom": [[7.252, 5.04, 11.919], [9.276, 6.598, 8.856], [1.475, 10.331, 10.44], [2.996, 5.014, 5.139], [5.527, 3.14, 11.299], [4.898, 6.053, 16.796], [0.552, 5.34, 12.616], [10.249, 0.212, 12.375], [1.563, 6.036, 6.87], [8.727, 6.43, 10.352], [0.216, 0.719, 10.943], [9.256, 2.443, 7.424], [2.486, 1.594, 8.864], [8.993, 8.332, 15.382], [8.118, 1.306, 7.313], [9.333, 0.586, 10.098], [6.133, 7.875, 14.773], [5.619, 5.34, 8.41], [2.858, 3.783, 10.134], [2.913, 0.373, 9.907], [7.284, 7.497, 12.421], [3.418, 9.474, 7.393], [6.71, 0.644, 11.2], [8.483, 7.932, 8.338], [0.873, 9.549, 16.547], [4.455, 5.193, 5.842], [5.246, 6.572, 5.48], [1.819, 4.564, 6.207], [10.613, 8.34, 15.623], [4.248, 5.209, 7.5], [5.315, 0.438, 12.04], [1.24, 3.575, 10.212], [4.149, 3.932, 17.871], [1.747, 6.446, 12.772], [0.328, 7.123, 8.803], [3.977, 0.654, 11.108], [10.515, 10.518, 13.93], [0.613, 4.779, 11.096], [0.644, 3.569, 8.711], [4.739, 2.2, 7.556], [10.146, 8.079, 6.429], [4.772, 8.794, 6.818], [8.248, 6.295, 11.884], [6.522, 4.073, 7.891], [7.016, 1.912, 6.279], [3.622, 9.763, 8.996], [6.17, 6.789, 7.938], [5.515, 9.444, 12.608], [5.922, 2.996, 6.8], [5.887, 7.631, 6.565], [7.858, 1.271, 10.243], [8.675, 8.676, 6.912], [7.229, 2.912, 13.336], [8.685, 10.321, 6.961], [0.784, 2.235, 11.0], [0.257, 4.085, 6.104], [2.465, 3.141, 6.728], [9.586, 6.039, 12.79], [2.119, 8.528, 7.246], [7.323, 1.287, 8.727], [10.026, 3.853, 7.557], [3.101, 0.407, 6.66], [5.366, 3.873, 5.54], [5.901, 7.99, 13.141], [0.922, 7.451, 7.309], [7.046, 3.467, 11.834], [4.502, 7.2, 12.841], [9.201, 5.213, 7.957], [3.293, 6.197, 13.24], [5.174, 5.422, 9.953], [3.167, 1.871, 7.408], [7.318, 8.254, 6.075], [9.978, 2.832, 22.069], [8.624, 9.836, 23.529], [3.373, 6.332, 23.539], [8.623, 6.332, 23.531], [9.991, 6.331, 22.062], [7.322, 4.58, 23.168], [9.991, 9.833, 22.06], [9.677, 6.321, 19.952], [4.337, 9.93, 19.854], [7.152, 9.636, 19.385], [2.076, 8.082, 23.169], [7.328, 8.083, 23.16], [2.494, 7.488, 17.627], [8.565, 1.096, 21.579], [6.174, 2.834, 23.597], [3.548, 4.559, 16.123], [8.397, 8.074, 19.478], [3.315, 4.575, 21.588], [3.711, 4.806, 12.519], [2.069, 1.084, 23.176], [2.466, 2.758, 15.732], [10.07, 8.184, 18.25], [9.772, 4.842, 18.015], [10.212, 2.703, 16.003], [5.441, 10.084, 18.018], [0.921, 2.832, 23.598], [5.844, 4.58, 21.784], [5.772, 2.895, 18.501], [3.006, 4.549, 19.469], [4.739, 6.333, 22.066], [0.595, 4.58, 21.786], [6.183, 6.338, 23.589], [1.251, 1.084, 17.986], [9.776, 2.81, 19.929], [3.327, 8.084, 21.585], [5.843, 1.086, 21.784], [4.727, 2.834, 22.076], [1.843, 2.912, 19.563], [2.83, 1.086, 19.538], [4.523, 6.151, 19.698], [6.184, 9.831, 23.59], [3.958, 9.724, 16.319], [5.854, 8.084, 21.772], [1.93, 6.312, 19.732], [7.322, 1.085, 23.168], [6.915, 9.929, 16.412], [4.738, 9.834, 22.068], [0.254, 3.063, 18.07], [3.365, 2.835, 23.557], [3.237, 7.98, 19.423], [8.566, 4.573, 21.58], [8.33, 4.599, 19.473], [0.932, 6.336, 23.593], [8.675, 2.556, 17.86], [3.372, 9.835, 23.54], [4.401, 2.774, 20.004], [0.595, 1.087, 21.785], [3.314, 1.096, 21.59], [8.293, 1.238, 16.324], [1.877, 9.622, 19.291], [2.07, 4.58, 23.175], [8.615, 2.834, 23.548], [3.208, 6.198, 14.865], [0.606, 8.083, 21.776], [6.691, 4.67, 18.149], [8.578, 8.085, 21.575], [8.31, 1.12, 19.471], [0.612, 6.391, 18.096], [9.785, 10.008, 19.969], [0.931, 9.83, 23.592], [4.798, 3.835, 14.804], [6.677, 1.161, 18.169], [7.371, 7.323, 17.43], [0.565, 9.006, 14.177], [4.99, 8.079, 18.159], [9.203, 0.49, 14.717], [5.049, 1.312, 13.392], [2.526, 0.585, 16.348], [0.296, 9.878, 18.324], [4.001, 1.178, 17.895], [6.522, 2.123, 15.874], [5.842, 2.549, 14.354], [7.151, 2.89, 19.973], [1.261, 1.052, 14.351], [7.132, 6.476, 19.706], [1.774, 4.665, 17.589], [3.882, 7.72, 16.265], [5.91, 6.355, 18.305], [0.807, 4.084, 13.664], [8.104, 2.779, 10.82], [0.535, 6.874, 16.058], [0.96, 2.77, 14.812], [9.249, 10.67, 17.74], [7.395, 8.314, 15.979], [4.276, 4.307, 10.966]]}, "run_times": ["melt and quench of 2 cells with the learned potential PET-MAD, 64 runs (167 atoms): 2,068 to 11,118 s each on 4 vCPUs (AMD EPYC, Intel Xeon).", "r²SCAN relaxation, 128 runs (167 atoms): 99 to 1,210 s each on 16 vCPUs (AMD EPYC, Intel Xeon).", "HSE06 single point, 4 runs (167 atoms): 429 to 736 s each on 16 vCPUs (AMD EPYC)."]}